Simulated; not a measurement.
{"formula": "Cu2TeBr", "space_group": "P4mm", "property": "optical response and colour of a metal", "method": {"name": "r²SCAN+rVV10", "program": "dft", "known_error": "In our tests on 21 metals, its reflectance near 633 nm missed the measured one by 4 percentage points in the median, but by 19 to 28 in copper, TiN and AuAl₂, and in an earlier test by 38 in VN."}, "notes": ["The spectrum is that of independent particles, without local fields or spin–orbit coupling. The free electrons' damping isn't calculated, but taken as 0.1 eV. The transitions between bands are smeared by 0.1 eV, and their lifetimes, which would smooth peaks and dips, are left out.", "A reflectance is a flat surface's at normal incidence, and the colour is that of its mirror reflection in daylight. They and ε are means over polarisations. The film is free-standing and has that mean ε, and the sunlight is AM1.5G. The sphere is far smaller than the wavelength, and a value for a range is a mean over photon energy. The dip is the lowest clear local minimum from 390 to 750 nm, and its place is only rough.", "r²SCAN+rVV10 puts the filled d bands of Cu too high, so any transitions from them begin too low, in a true metal by some tenths of an eV. Local fields would change ε most for light polarised perpendicular to its layers.", "The lowest plasmon is taken as the first energy at which ε₁ rises through zero with an ε₂ under 2, or under 5 if that zero is sharp. The strongest peak of energy loss can lie far higher. Over 8 eV ε₁ often grazes zero, so the plasmon can be many eV wide, and another zero could have counted. Its energy hasn't been tested against measurement.", "The remaining notes are on the crystal's structure and ground state.", "r²SCAN binds monovalent Cu in halides too weakly against divalent Cu and the metal, by 0.3 to 0.5 eV for each Cu atom in our tests against measurement. So it makes the real CuCl, CuBr and CuI unstable, and halides with less Cu too stable."], "values": {"unscreened_plasma_energy_of_free_electrons_eV": 3.65, "least_unscreened_plasma_energy_over_polarisations_eV": 0.45, "polarisation_of_plasmon_and_onset": "across c", "lowest_plasmon_eV": 16.48, "interband_onset_eV": null, "reflectance_percent": {"450 nm": 16, "550 nm": 19, "633 nm": 30, "650 nm": 31}, "permittivity_at_633_nm": {"ε1": 1.9, "ε2": 2.7}, "dip_in_reflectance": {"wavelength_nm": 480, "reflectance_percent": 14}, "interband_ε2": {"0.5 eV": 3.5, "0.75 eV": 2.0, "1 eV": 2.2, "1.25 eV": 2.5, "1.5 eV": 2.5, "2 eV": 2.4, "3 eV": 1.5, "5 eV": 5.4}, "colour_CIELAB": {"L*": 53, "a*": 12, "b*": 10, "C*": 15}, "sunlight_absorbed_by_an_opaque_piece_percent": 62, "daylight_through_a_10_nm_film_percent": 80, "width_of_hyperbolic_range_eV": 1.12, "absorption_of_a_small_sphere_in_water_um2_per_um3": {"400 to 700 nm": 16, "700 to 1350 nm": 17}, "mean_interband_ε2_from_800_to_2500_nm": 2.4}, "structure": {"cell": {"a": 3.765, "c": 6.452}, "sites": [["Cu", "2c", 0.5, 0, 0], ["Te", "1a", 0, 0, 0.2668], ["Br", "1b", 0.5, 0.5, 0.732]], "relaxed_in": "r²SCAN+rVV10", "starting_structure": "a calculated one from the Alexandria database"}, "ground_state": {"method": "r²SCAN+rVV10", "program": "dft", "energy_above_hull_meV_per_atom": 19, "magnetic_order": "none"}, "notes_on_the_results": {"notes": ["The free electrons' plasma energy is 3.65 eV (4.5 across c and 0.5 along c). The plasmon is given for light polarised across c, where the crystal conducts best. That polarisation's ε₁ first rises through zero at 2.15 eV, but with an ε₂ of 2.7 that is too damped to count as a plasmon. With such a loss a zero counts only if its width is under a fifth of its energy, and this one's width is 1.45 eV. The lowest zero that is sharp, or has little loss, is the plasmon at 16.48 eV.", "Up to 8 eV, the mean ε₂ of the transitions between bands has local peaks of 3.2 at 1.8 eV and 7.0 at 5.4 eV. For light polarised across c, the ε₂ of the transitions between bands is already over 1 at 0.3 eV, the lowest energy that is looked at, so no onset is given. A clear window, in which it stays under 1 just above the plasmon, is looked for only where the plasmon lies under 5 eV.", "At 633 nm, by axis, ε is −0.99 + 3.4i across c and 7.7 + 1.5i along c. Depending on the polarisation, it reflects 34% across c and 23% along c, a contrast of 11 points.", "Between 0.5 and 5 eV, a small sphere of it in water absorbs with its most prominent peak at 1.47 eV, where its cross-section for each volume is 28 μm² per μm³ and ε is −3.1 + 3.8i for the polarisation that absorbs most. By 5 eV that cross-section has risen further, to 33. The sphere's plasmon needs ε₁ near −3.5 and a small ε₂.", "From 0.3 eV, the lowest energy that is looked at, to 1.42 eV the crystal is hyperbolic: ε₁ is negative for one polarisation and positive for another, and in both larger in size than ε₂. The loss matters least at 0.68 eV, where ε is −38 + 9.1i across c and 7.2 + 0.57i along c. Its upper end is set by the negative ε₁, and just beyond it ε is −3.7 + 3.8i across c."]}, "run_times": {"this_property": ["r²SCAN+rVV10 single point with independent-particle optics (4 atoms, 640 k-points, 320-point k-mesh for the optics, 58 bands, k·p interpolation between the k-points): 39 s on 4 vCPUs (Intel Xeon)."]}}